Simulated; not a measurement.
{"formula": "CsK2PdF5", "space_group": "P4/mbm", "property": "Bader charges", "method": {"name": "r²SCAN, with Bader's analysis of the density", "program": "our DFT code", "known_error": "In our tests on over 100 crystals, our DFT code's and VASP's mean charges of an element differed by 0.01 e in the median, and by about 0.3 e at most, in perchlorates, where our DFT code's match a calculation with all the electrons."}, "notes": ["Sites are numbered by element in the order of the structure's list, and are given only where an element's atoms differ by 0.05 e or more.", "A Bader charge is not an oxidation state: in a salt it's usually smaller, and in an alloy it also counts how the atoms share the space.", "Our own script averages the atoms' charges, and gives any maximum of the density on a bond between two like atoms of a non-metal or metalloid to those atoms.", "The remaining notes are on the crystal's structure and ground state.", "In our tests on compounds of Rh, Ir, Pd, Pt or Au with oxygen or a halogen, the gap in r²SCAN was typically 30 to 50% narrower than HSE06's, which may itself be too wide."], "values": {"mean_charges_e": {"Cs": 0.9, "K": 0.89, "Pd": 1.04, "F": -0.74}, "charges_of_unlike_sites_e": {"F1": -0.88, "F2": -0.71}, "mean_basin_volumes_Å3": {"Cs": 33.3, "K": 18.4, "Pd": 19.2, "F": 15.4}}, "structure": {"cell": {"a": 7.317, "c": 6.211}, "sites": [["Cs", "2a", 0, 0, 0], ["K", "4h", 0.1753, 0.6753, 0.5], ["Pd", "2d", 0, 0.5, 0], ["F", "2b", 0, 0, 0.5], ["F", "8k", 0.3681, 0.8681, 0.2269]], "relaxed_in": "r²SCAN", "starting_structure": "a calculated one from the Materials Project"}, "ground_state": {"method": "r²SCAN", "program": "our DFT code", "energy_above_hull_meV_per_atom": 0, "magnetic_order": "none"}, "run_times": {"this_property": ["Our DFT code, r²SCAN single point with Bader charges (18 atoms, 108 k-points): 19 s on 4 vCPUs (AMD EPYC)."]}}